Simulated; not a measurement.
{"formula": "TiNb5Mo6", "space_group": "Immm", "property": "orbital make-up of the electronic states", "method": {"name": "r²SCAN, with Löwdin's projections of the states", "program": "our DFT code", "known_error": "In our tests on 61 crystals, our DFT code and VASP agreed within 0.05 eV on a centre and 1 point on a share nine times in ten, but another choice of orbitals often changes a share by 10 to 60% of itself, and typically moves a centre by 0.1 eV, or by 0.3 for an early metal's d and 0.7 for a metal's p."}, "notes": ["Our DFT code projects the states on free atoms' orbitals, made orthogonal by Löwdin's method, and our own script averages over energy, so counts and shares are approximate.", "A shell's centre is the mean energy of the middle 80% of its filled states, over all its element's atoms, and its marks are the means around their 10% and 90% points. Its count includes its share of the bonds, so a formally empty shell has one too.", "Energies are from the Fermi level, and states are counted down to −17 eV. A shell may have gaps between its marks, so its centre is a mean and needn't be a level. Weight in a distant band can pull a mark far out, and the centre too.", "Densities of states are of both spins, and are converged to about 5%, except beside narrow peaks and in dips. Those at the Fermi level are averaged over about 0.1 eV, so beside a steep edge they take in its tail.", "The rest of the states lies in shells that aren't named, such as most elements' outer s, or in no orbital, as between the atoms. Most metals' empty p shells aren't projected on, so their neighbours' counts and shares take in part of that weight."], "structure": {"cell": {"a": 4.536, "b": 6.42, "c": 13.607}, "sites": [["Ti", "2a", 0, 0, 0], ["Nb", "2d", 0.5, 0, 0.5], ["Nb", "4i", 0, 0, 0.3332], ["Nb", "4j", 0.5, 0, 0.1647], ["Mo", "4h", 0, 0.2494, 0.5], ["Mo", "8l", 0, 0.2504, 0.1668]], "relaxed_in": "r²SCAN", "starting_structure": "a calculated one from the Alexandria database"}, "values": {"filled_shells": {"Ti 3d": {"electrons_per_atom": 2.8, "centre_eV": -1.36, "lower_mark_eV": -3.2, "upper_mark_eV": -0.2}, "Nb 4d": {"electrons_per_atom": 4.2, "centre_eV": -2.07, "lower_mark_eV": -3.7, "upper_mark_eV": -0.5}, "Mo 4d": {"electrons_per_atom": 5.3, "centre_eV": -1.92, "lower_mark_eV": -3.6, "upper_mark_eV": -0.5}}, "states_at_the_fermi_level_per_eV_per_atom": 0.75, "mean_states_per_eV_per_atom_in_ranges_from_the_fermi_level": {"−1.5 to 0 eV": 1.29, "−0.3 to 0 eV": 1.02, "0 to 0.3 eV": 0.61, "0 to 1.5 eV": 0.48}, "shares_at_the_fermi_level_percent": {"Mo 4d": 48, "Nb 4d": 24, "Ti 3d": 11, "the rest": 17}, "states_at_the_fermi_level_per_eV_per_atom_of_its_element": {"Ti 3d": 1.0, "Nb 4d": 0.42, "Mo 4d": 0.72}}, "ground_state": {"method": "r²SCAN", "program": "our DFT code", "energy_above_hull_meV_per_atom": 17, "magnetic_order": "none"}, "notes_on_the_results": {"notes": ["Within 1.5 eV of the Fermi level the density of states, per eV and atom and averaged over about 0.1 eV, is highest (1.68) at −0.65 eV. It stays above half of that from −2.33 to −0.03 eV, which reaches beyond those 1.5 eV. Within 1.5 eV of the Fermi level it is lowest (0.32) at +1.10 eV."]}, "run_times": {"this_property": ["Our DFT code, r²SCAN single point with density of states (12 atoms, 8×8×8 k-mesh, 15×15×15 k-mesh for the density of states): 66 s on 16 vCPUs (AMD EPYC)."]}}